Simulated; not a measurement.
{"molecule": "In(vinyl)3", "what": "The cross section and rate for the ionisation of trivinylindium by electrons, with its polarisability, in the gas", "formula": "C6H9In", "ligands": {"vinyl": "vinyl"}, "about": "Each species is calculated as one molecule in vacuum, in its lowest form found. Molecules are chosen to fill series, and some have never been made.", "series": ["The ions of M(vinyl)3, in the gas", "The ions of InX3, in the gas", "The ions of InMe₃₋ₙ(vinyl)ₙ, in the gas", "The ions of In(vinyl)ₙ, in the gas"], "method": {"structure": "The lowest form found of the neutral, a singlet, from starts that the learned potential OrbMol-v2 proposed. It was relaxed in ωB97X-D3(BJ), in PySCF.", "cross_section": "The binary-encounter-Bethe (BEB) model of Kim and Rudd (Phys. Rev. A 50, 3954), a formula with no fitted constant, on the binding and kinetic energies of Hartree–Fock orbitals from PySCF 2.15.1. Those are in def2-TZVP. The level with the largest share (99%) of the orbital that ωB97X-D3(BJ)'s ion lacks is moved to ωB97M-V's vertical ionisation energy, as is any that lies above that, and the others keep Hartree–Fock's energies, which are often too deep. The rates depend strongly on those levels, so they're rougher than the peak. It's the total over all the ions that a collision gives, but leaves out excitation followed by autoionisation. Orbitals of like energies are listed together. Atoms beyond Ne have that basis uncontracted, and SBKJC core potentials, after Huo and Kim (Chem. Phys. Lett. 319, 576). Ionisation from those cores is left out.", "on_G₀W₀'s_levels": "The same sum, on ωB97X-D3(BJ)'s orbitals in that basis, with their binding energies from PySCF's G₀W₀ (density-fitted, by analytic continuation), and with no level moved. Each estimates a band of the photoelectron spectrum, without spin–orbit coupling, though beyond about 20 eV a real band often breaks up into satellites. Levels that DFT puts deeper than 40 eV only keep DFT's energies, and are marked so. A level's make-up is Löwdin's, in the free atoms' orbitals.", "dipole_and_polarisability": "ωB97M-V without its VV10 term, in PySCF, with all electrons in x2c-TZVPPall and diffuse functions. The polarisability is the electronic part alone, from the dipole in small static fields."}, "checks_against_measurements": ["On 13 measured peak cross sections of main-group molecules (etchants, CO2 and halides of Si, Ga, Ge and Sn), BEB on Hartree–Fock's levels is off by a mean of 1.54 Å² (20.6%), and it misses the limits that were set beforehand (20% in values, 50% in their differences, and 85% of those with the right sign). Its mean signed error is -9.8%, and its largest is 3.71 Å². Its differences between related molecules are 38% off, and 10 of the 11 that are clearly not zero have the right sign. On those 13, BEB on G₀W₀'s levels is off by 22.7%, and misses the limits too. On 7 more (alcohols, oxides of nitrogen and C2H2), which are too few to judge, the two are off by 12.5% and 20.6%, or 16.1% and 19.5% with a rough value for SiMe4.", "The rates, and the cross sections away from the peak, aren't checked.", "On 240 measured photoelectron bands up to 20 eV, of 50 small closed-shell molecules with no metal (matched in order), G₀W₀ is off by a mean of 0.24 eV (1.6%) and at most 1.0 eV, which passes the limit of 3% that was set beforehand. On 58 measured first bands of closed shells, many with heavy atoms, G₀W₀ is off by a mean of 0.15 eV (1.3%) and at most 0.5 eV, which passes the limit of 3% that was set beforehand. Radicals' aren't checked.", "On 16 measured polarisabilities (of hydrides, halides, three metallocenes and OsO4), ωB97M-V is off by a mean of 0.31 Å³ (3.6%), which passes the limit of 6% that was set beforehand, as do its trends. It had no case like this one, so this counts as unchecked."], "vertical_ionisation_energy_eV": {"ωB97M-V": 9.27, "PBE0-D3(BJ)": 8.96, "r²SCAN-D4": 8.71, "B2GP-PLYP-D3(BJ)": 9.17, "CCSD(T)": 9.28}, "Hartree–Fock_orbitals_[binding_eV,kinetic_eV,electrons]": [[10.0, 26.2, 4], [10.2, 34.6, 4, "moved to the ionisation energy"], [10.4, 23.9, 2], [13.0, 27.2, 2], [14.8, 33.0, 4], [15.5, 33.2, 2], [16.8, 26.6, 6], [20.6, 34.3, 6], [27.0, 87.2, 6], [27.4, 122.4, 4], [28.1, 72.4, 6], [96.8, 89.6, 6], [144.1, 59.7, 2], [305.5, 436.0, 12]], "BEB_cross_section_Å²": {"10 eV": 0.228, "12 eV": 1.68, "15 eV": 3.92, "20 eV": 7.83, "30 eV": 13.5, "50 eV": 18.2, "70 eV": 19.1, "100 eV": 18.5, "200 eV": 14.7, "500 eV": 8.69, "1000 eV": 5.3}, "its_peak": {"eV": 72, "Å²": 19.1}, "BEB_rate_coefficient_for_Maxwellian_electrons_m³_per_s": {"kT = 2 eV": {"value": 7.5e-16, "with_the_methods'_highest_and_lowest_ionisation_energies": [7.5e-16, 9.2e-16]}, "kT = 3 eV": {"value": 5.3e-15, "with_the_methods'_highest_and_lowest_ionisation_energies": [5.3e-15, 6e-15]}, "kT = 5 eV": {"value": 3e-14, "with_the_methods'_highest_and_lowest_ionisation_energies": [3e-14, 3.3e-14]}, "kT = 10 eV": {"value": 1.4e-13, "with_the_methods'_highest_and_lowest_ionisation_energies": [1.4e-13, 1.5e-13]}}, "on_G₀W₀'s_levels": {"G₀W₀_levels_[binding_eV,kinetic_eV,electrons,make-up]": [[9.5, 35.6, 4, "63% C 2p"], [10.0, 28.3, 4, "98% C 2p"], [10.4, 25.7, 2, "93% C 2p"], [12.4, 27.7, 2, "48% C 2p, 33% H 1s"], [13.7, 33.9, 4, "63% C 2p, 29% H 1s"], [14.2, 34.1, 2, "68% C 2p, 20% H 1s"], [15.4, 28.1, 4, "68% C 2p, 26% H 1s"], [15.6, 25.2, 2, "66% C 2p, 21% H 1s"], [18.5, 35.6, 4, "32% H 1s, 32% C 2p"], [18.6, 35.0, 2, "32% C 2s, 30% H 1s"], [23.4, 95.5, 6, "67% In 4d"], [23.9, 120.9, 4, "99% In 4d"], [24.2, 62.7, 6, "47% C 2s, 30% In 4d"], [84.7, 89.9, 6, "100% In 4p", "DFT's"], [127.8, 60.5, 2, "98% In 4s", "DFT's"], [279.5, 435.5, 12, "99% C 1s", "DFT's"]], "BEB_cross_section_Å²": {"10 eV": 0.122, "12 eV": 1.49, "15 eV": 3.89, "20 eV": 8.31, "30 eV": 14.6, "50 eV": 19.6, "70 eV": 20.5, "100 eV": 19.9, "200 eV": 15.8, "500 eV": 9.35, "1000 eV": 5.7}, "its_peak": {"eV": 72, "Å²": 20.5}, "BEB_rate_coefficient_for_Maxwellian_electrons_m³_per_s": {"kT = 2 eV": 7e-16, "kT = 3 eV": 5.2e-15, "kT = 5 eV": 3.1e-14, "kT = 10 eV": 1.5e-13}, "agreement": "Its first level, at 9.55 eV, is 2% above ωB97M-V's vertical ionisation energy without its spin–orbit shift. Its peak is 8% above that on Hartree–Fock's levels, and its rate at kT = 3 eV is 2% below theirs."}, "in_ωB97M-V": {"dipole_moment_D": 0.0, "mean_polarisability_Å³": 16.8}, "atoms_in_ωB97X-D3(BJ)_Å": "In 0.000 0.000 0.000; C -0.235 2.753 1.263; C 0.441 2.054 0.339; H -0.039 3.815 1.464; H -1.030 2.299 1.870; H 1.218 2.590 -0.223; C -1.842 -2.244 0.892; C -1.556 -0.950 1.098; H -1.293 -2.854 0.162; H -2.635 -2.771 1.442; H -2.154 -0.420 1.851; C 2.094 -0.513 -2.139; C 1.118 -1.105 -1.434; H 2.349 0.547 -2.006; H 2.693 -1.050 -2.889; H 0.935 -2.170 -1.631", "run_times": ["ωB97X-D3(BJ) relaxations of a neutral species, with its vibrations, and its single points in four functionals and with spin–orbit coupling, and its ions at that structure, its Hartree–Fock orbitals and its dipole in small fields, in PySCF (16 atoms): 815 s on 8 vCPUs (AMD EPYC).", "ωB97X-D3(BJ) single points of a neutral and its cation, with the neutral's Hartree–Fock orbitals and G0W0 levels, in PySCF (16 atoms): 88 s on 8 vCPUs (AMD EPYC)."]}